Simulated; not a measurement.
{"film": "amorphous In–Ga–Zn oxide (In:Ga:Zn = 3:2:1)", "defect": "one added F", "series": "Added F atoms in amorphous In–Ga–Zn oxide (In:Ga:Zn = 3:2:1), from site to site", "method": "Plane-wave PAW DFT in our DFT code, at the one k-point (¼, ¼, ¼) and at the film's own fixed lattice. r²SCAN found the structures, with the middle of a smooth cutoff at 330 eV in the searches and then at 540 eV. HSE06, DD-PBE0 and HISS are single points at those structures, at 510 eV. DD-PBE0 has 1/ε∞ = 0.267 of exact exchange, by the film's calculated ε∞, and HISS is a double range-separated hybrid. An even number of electrons was relaxed without spin, and then tested for a lower magnetic state in r²SCAN, but not in the hybrids. \"HSE06, relaxed\" is no single point, but has each structure converged again in HSE06. At each charge DFT relaxed starting structures about the site. Where a first round of those gave a form of the wanted sort, with an even number of electrons, a learned potential proposed more. The lowest form of that sort was taken, which needn't be the lowest in the cell. Where hops were searched, it then settled, step by step, into any lower minimum that it reaches with its charge kept, either over less than 0.2 eV or, if that minimum is no hop away, by a way no higher than its lowest hop. The film wasn't annealed about it. Only the ion F⁻ was searched, between the film's atoms or in the place of an O that it pushes out. The first starts lay within about 3.5 Å of the chosen O, and were followed wherever they relaxed to. A formation energy has the Fermi level at the same method's conduction edge, counts F from ½F₂ at rest, and has Kumagai and Oba's correction for a charge's images. The edges are from a 2×2×2 mesh through Γ. Electrons that spread over more than a quarter of the atoms are the band's, and give no value. Atoms' charges and spins, lengths and harmonic wavenumbers are r²SCAN's, the last with all but the defect's own atoms held. A free energy adds the ideal gases, those atoms' modes and an O₂'s spin states, less the chosen O's three modes for each O of the film that those atoms include or replace, and no other change in the film's vibrations or edges. To see whether the glass itself had relaxed, each of r²SCAN's forms was undone and relaxed, which can miss a gain. A form one hop away wasn't, and may include one. It's the end of a hop that was recorded, and others may end lower. In, Ga and Zn count as bonded to O, F or N within 2.65, 2.35 and 2.5 Å, and to Cl within 0.35 more. Two anions are bonded within 2.1 Å, or 2.3 with Cl. A metal's count of O leaves out an added O₂. Its bond to O is broken or made if it passes that length by 0.15 Å on both sides. Coordinates are in Å from the middle of the defect's anions, or from the O that has most of a lone hole, as are a form's distances to the chosen site and to other forms. The film's change leaves out any atom that is added or taken out, with its bonds.", "film's_making": "The film is modelled by 8 cubic, periodic and stoichiometric cells of 174 atoms, with no surface and no hydrogen of their own. A learned potential cooled each from a melt, at 10 K/ps from 1,900 to 700 K, at no pressure. r²SCAN relaxed the cells to zero pressure, though a cube keeps a shear stress of about 1 GPa, and aged them: it put a vacancy (neutral, and +2) or a proton at each O, or a hydride beside each metal atom, relaxed, undid that and relaxed again, and kept any form that was over 0.04 eV lower with no O–O or metal–metal bond. A wider search can still find lower ones. A sputtered or ALD film isn't made so, and its structure may differ.", "known_errors": "At 30 sites of ten such defects in three compositions, r²SCAN's search was repeated with up to twice the starts and other random shakes. Of their 55 forms, 51 kept their energy within 0.05 eV. The other four differed by 0.3 to 0.5 eV (20 to 35% of r²SCAN's mean gap), two each way, so a search can miss a lower form. In cells four times as large, relaxed again in r²SCAN at the lower cutoff and with no new search, 55 formation energies moved by 0.13 eV, and 39 levels by 0.12 (root mean squares; both about 9% of that gap). Those of charged added O, of two holes and of two trapped electrons moved by up to 0.5. At the same structures, 16 r²SCAN levels differed in VASP by 0.04 eV, and 47 formation energies by 0.08 (root mean squares; 3 and 6% of that gap).", "lab_check": "No energy or level of this defect in an amorphous film was compared with a measurement, so those and their trends with composition are unchecked. In crystals, the enthalpies of making ZnF₂ and GaF₃ from their metals' oxides and F₂, with O₂ given off, were compared with measured ones, at 298 K and with r²SCAN's harmonic modes. HSE06's were 2.5% off (0.05 eV for each F; a root mean square), within our bar of 0.2 eV, r²SCAN's and DD-PBE0's 3%, and HISS's 6%. HSE06's gap of amorphous InGaZnO₄ is 21% under measured ones, and DD-PBE0's and HISS's are 8 to 9% over.", "cell": {"atoms": "In36 Ga24 Zn12 O102", "side_Å": 13.08, "film's_density_g/cm³": 6.15}, "site": "cell 2, site 109, an O that was chosen at random, apart from its cell's others", "cell's_gap_eV": {"r²SCAN": 1.1, "HSE06": 2.18, "DD-PBE0": 3.04, "HISS": 3.07, "HSE06, relaxed": 2.29}, "calculated_static_permittivity_in_the_correction": 14.0, "charges": [{"charge": "−1", "starting_structures": "54", "it_is": "a fluoride ion", "its_anions": [{"atom": "F", "its_metals_(and_how_many_O_each_has)": "Ga at 1.93 Å (4 O), In at 2.29 Å (6 O), In at 2.58 Å (5 O)", "Bader_charge_e": -0.8}], "from_the_chosen_site_Å": 4.77, "film's_change": {"furthest_move": "Ga by 0.78 Å", "move_over_0.5_Å": "1 Ga and 2 O", "bonds_broken": "1 Ga–O", "bonds_made": "1 In–O, 1 Ga–O and 1 Zn–O"}, "atoms_within_3.5_Å_xyz": "F 0.00 0.00 0.00; Ga 0.94 1.63 -0.41; In 1.51 -1.61 -0.62; O 2.45 0.52 -0.58; In -2.00 1.41 0.83; O -0.31 2.54 0.67; Ga 0.18 -0.62 2.63; O -0.46 -2.35 -1.27; O -1.54 0.01 2.29; O 0.64 -2.10 1.68; O 0.09 1.93 -2.07; O -3.04 0.10 -0.39; O 1.68 0.55 2.53; Zn -0.75 -3.20 0.59", "its_own_atoms'_wavenumbers_cm⁻¹": [422, 286, 184], "formation_energy_eV": {"r²SCAN": -3.08, "HSE06": -2.97, "DD-PBE0": -3.37, "HISS": -3.54, "HSE06, relaxed": -3.01}, "of_which_the_images'_correction_in_r²SCAN_eV": 0.06, "to_add_for_a_free_energy_eV": {"against": "1 bar of F₂", "100 °C": 0.33}}], "note_on_the_runs": "A run of rough relaxations has up to four, with the time of all and the steps of the longest.", "run_times": ["rough r²SCAN relaxations of a search, in our DFT code, 16 runs (174 to 175 atoms): 159 to 1,226 s each on 4 vCPUs (AMD EPYC, Intel Xeon).", "relaxations with a learned potential, and not DFT (175 atoms): 9 s on one shared H100.", "r²SCAN relaxation and single point, in our DFT code, 2 runs (174 to 175 atoms): 163 to 246 s each on 8 vCPUs (AMD EPYC).", "single points in HSE06, DD-PBE0, HISS, with the search for lower states, in our DFT code (175 atoms): 57 s on one H100.", "HSE06 relaxation and single point, in our DFT code (175 atoms): 25 s on one H100.", "r²SCAN force constants by finite differences, in our DFT code, 2 runs (174 to 175 atoms): 173 to 359 s each on 8 vCPUs (AMD EPYC, Intel Xeon).", "the molecule F₂ in each method, with its modes, in our DFT code (2 atoms): 270 s on 8 vCPUs (AMD EPYC).", "rough r²SCAN relaxations of a search, in our DFT code (174 atoms): 60 s on 8 vCPUs (AMD EPYC).", "single points in HSE06, DD-PBE0, HISS, with the search for lower states, in our DFT code (174 atoms): 42 s on one H200.", "HSE06 relaxation and single point, in our DFT code (174 atoms): 20 s on one H200.", "single points in r²SCAN, HSE06, DD-PBE0, HISS, with the search for lower states, in our DFT code (174 atoms): 122 s on one H200.", "single points in HSE06, with the search for lower states, in our DFT code (174 atoms): 36 s on one H200."]}